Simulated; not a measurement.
{"formula": "AgSc5Te8", "space_group": "F-43m", "property": "orbital make-up of the electronic states", "method": {"name": "r²SCAN+rVV10, with Löwdin's projections of the states", "program": "our DFT code", "known_error": "In our tests on 61 crystals, our DFT code and VASP agreed within 0.05 eV on a centre and 1 point on a share nine times in ten, but another choice of orbitals often changes a share by 10 to 60% of itself, and typically moves a centre by 0.1 eV, or by 0.3 for an early metal's d and 0.7 for a metal's p."}, "notes": ["Our DFT code projects the states on free atoms' orbitals, made orthogonal by Löwdin's method, and our own script averages over energy, so counts and shares are approximate.", "A shell's centre is the mean energy of the middle 80% of its filled states, over all its element's atoms, and its marks are the means around their 10% and 90% points. Its count includes its share of the bonds, so a formally empty shell has one too.", "Energies are from the valence-band top, and states are counted down to −12 eV, or −17 for Sc 3d, Te 5s and Te 5p. A shell may have gaps between its marks, so its centre is a mean and needn't be a level. Weight in a distant band can pull a mark far out, and the centre too.", "The shares of the highest filled and the lowest empty state are means over any states that are degenerate with them. Those within 0.3 eV can differ, since a flatter band nearby can outweigh that state.", "The rest of the states lies in shells that aren't named, such as most elements' outer s, or in no orbital, as between the atoms. Most metals' empty p shells aren't projected on, so their neighbours' counts and shares take in part of that weight.", "The d shell of Sc is wide enough to take in part of the neighbours' states, so its weight in the filled states can be too high.", "These states are calculated without spin–orbit coupling, which would split Te 5p.", "The remaining notes are on the crystal's structure and ground state.", "r²SCAN+rVV10 puts Cu's and Ag's filled d levels too high, so such a compound's gap is typically 0.6 to 1.1 eV too narrow, and can close.", "With spin–orbit coupling a gap in r²SCAN+rVV10 is usually too narrow, so it needn't be nearer the real one than the gap without."], "structure": {"cell": {"a": 12.068}, "sites": [["Ag", "4a", 0, 0, 0], ["Sc", "4c", 0.25, 0.25, 0.25], ["Sc", "16e", 0.6305, 0.6305, 0.6305], ["Te", "16e", 0.3831, 0.3831, 0.3831], ["Te", "16e", 0.8686, 0.8686, 0.8686]], "relaxed_in": "r²SCAN+rVV10", "starting_structure": "a calculated one from the Alexandria database"}, "values": {"filled_shells": {"Ag 4d": {"electrons_per_atom": 9.9, "centre_eV": -3.69, "lower_mark_eV": -4.2, "upper_mark_eV": -1.8}, "Sc 3d": {"electrons_per_atom": 1.6, "centre_eV": -2.06, "lower_mark_eV": null, "upper_mark_eV": -0.8}, "Te 5s": {"electrons_per_atom": 1.8, "centre_eV": -10.6, "lower_mark_eV": -11.1, "upper_mark_eV": -9.8}, "Te 5p": {"electrons_per_atom": 4.7, "centre_eV": -2.15, "lower_mark_eV": -3.8, "upper_mark_eV": -0.8}}, "shares_within_0.3_eV_of_the_valence_band_top_percent": {"Te 5p": 73, "Sc 3d": 17, "Ag 4d": 6, "Te 5s": 1, "the rest": 3}, "shares_within_0.3_eV_of_the_conduction_band_bottom_percent": {"Sc 3d": 85, "Te 5p": 4, "the rest": 10}, "shares_of_the_highest_filled_state_percent": {"Te 5p": 72, "Sc 3d": 18, "Ag 4d": 6, "Te 5s": 1, "the rest": 3}, "shares_of_the_lowest_empty_state_percent": {"Sc 3d": 75, "Te 5p": 1, "the rest": 24}}, "ground_state": {"method": "r²SCAN+rVV10", "program": "our DFT code", "energy_above_hull_meV_per_atom": 65, "magnetic_order": "none"}, "notes_on_the_results": {"notes": ["Part of Sc 3d lies far down, among the s bands, which pull its lower mark down to −6.6 eV, so that isn't given as a value."]}, "run_times": {"this_property": ["Our DFT code, r²SCAN+rVV10 single point with density of states (14 atoms, 5×5×5 k-mesh, 8×8×8 k-mesh for the density of states): 28 s on 16 vCPUs (AMD EPYC)."]}}